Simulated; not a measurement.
{"formula": "Ni8IrPt2", "space_group": "P-1", "property": "magnetic ground state among collinear orders", "method": {"name": "r²SCAN", "program": "dft", "known_error": "On metals of V to Ni other than oxides and halides in our tests, it told rightly whether a magnet has a net moment or is an antiferromagnet in 82 of 96, made strong magnets' net moments 14% too large on average, and gave moments to 13 of 22 that have no magnetic order. Its competing phases and elements may have used any of our builds. Put on one zero, their energies agreed within 0.13 meV per atom in nine of ten, but about one magnetic run in fifty ended in another state."}, "notes": ["The moments are spins alone, and a site's is that within a sphere whose radius is about 0.4 of its atom's shortest bond.", "A label such as Ni1 counts that element's sites, in the structure's order.", "The values with spin–orbit coupling rest on a further run, with no atom moved and the spins started along c. All the others leave it out.", "Moments that are too large can reverse the polarisation's sign, as they do in iron.", "In our tests r²SCAN made most magnetic metals' net moments too large, a few by over half. A weak moment can be several times too large, and even a large one may not be real.", "The magnetic orders were compared without spin–orbit coupling, which is strong on Ir, and can change which is lowest."], "caution": "Some of these results are doubtful; see the notes after them.", "structure": {"cell": {"a": 4.433, "b": 4.427, "c": 6.811, "alpha": 96.48, "beta": 90.81, "gamma": 99.17}, "sites": [["Ni", "2i", 0.0898, 0.5417, 0.1812], ["Ni", "2i", 0.181, 0.098, 0.3634], ["Ni", "2i", 0.2632, 0.633, 0.5442], ["Ni", "2i", 0.4557, 0.7273, 0.907], ["Ir", "1a", 0, 0, 0], ["Pt", "2i", 0.3688, 0.1861, 0.7213]], "relaxed_in": "r²SCAN", "starting_structure": "a calculated one from the Alexandria database"}, "values": {"magnetic_order": "ferromagnetic", "kind_of_order_is_decided_in_this_method": true, "net_moment_μB_per_formula_unit": 8.02, "magnetisation_T": 0.71, "site_moments_μB": {"Ni1": 0.87, "Ni2": 0.87, "Ni3": 0.91, "Ni4": 0.87, "Ir": 0.76, "Pt": 0.4}, "spin_polarisation_at_fermi_level_percent": -66, "with_spin_orbit": {"sizes_of_spin_moments_μB": {"Ni": 0.86, "Ir": 0.71, "Pt": 0.39}, "net_spin_moment_μB_per_formula_unit": 7.76}, "without_it_on_the_same_k_points": {"sizes_of_spin_moments_μB": {"Ni": 0.87, "Ir": 0.75, "Pt": 0.39}, "net_spin_moment_μB_per_formula_unit": 7.95}, "list_of_orders": [{"order": "parallel spins", "energy_meV_per_magnetic_atom": 0}, {"order": "spins opposed in all of the Ni3–Ni3 pairs at 2.47 Å, none of the Ni1–Ni4 pairs at 2.55 Å and none of the Ni1–Ni1 pairs at 2.55 Å", "energy_meV_per_magnetic_atom": 54}, {"order": "spins opposed in none of the Ni3–Ni3 pairs at 2.47 Å, half of the Ni1–Ni4 pairs at 2.55 Å and none of the Ni1–Ni1 pairs at 2.55 Å (0.4 to 0.9 μB on Ni, 0.4 μB on Ir and 0.1 μB on Pt)", "energy_meV_per_magnetic_atom": 63}]}, "ground_state": {"method": "r²SCAN", "program": "dft", "energy_above_hull_meV_per_atom": 22}, "notes_on_the_results": {"notes": ["By their coarse meshes of k-points, the list's energies can be several meV off.", "The polarisation is averaged over about 0.1 eV, and is negative since it favours the minority spin.", "This is the lowest state found from 47 collinear starts. The list's distances and energies, per Ni or Ir atom, are from rougher runs with fewer k-points, on the structure relaxed from parallel spins. With the two compared states relaxed and with the full k-points, the best other state lies 52 meV per Ni or Ir atom higher. The list leaves out further states, from +68 up."]}}